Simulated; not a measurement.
{"formula": "Be2GeSiP4", "space_group": "I-4", "property": "Raman spectrum", "method": {"name": "harmonic modes at Γ, from force constants, Born charges and Raman tensors by perturbation theory in r²SCAN, with Placzek's formula for a powder's areas at 532 nm and 300 K, off resonance", "program": "The DFT code, with our own scripts for the modes, their symmetries and their areas", "known_error": "In our tests on 40 insulators, half of 110 measured Raman lines were met within 1.4%, and nine in ten within 7%; the line of largest area was the one that is measured strongest in 8 of 10 crystals (whose spectra we took from memory), and no efficiency was set against a measured one."}, "notes": ["Strongest means of largest area. Widths aren't calculated, and a narrow line may stand taller.", "Only a few kinds of bond are examined in naming a mode's motion, so it may also stretch others."], "caution": "Some of these results are doubtful; see the notes after them.", "values": {"lines_allowed_by_symmetry": 15, "strongest_line_cm-1": 341, "strongest_line_percent_of_area": 23, "strongest_line_efficiency_1e-9_per_cm_per_sr": 1800, "total_efficiency_1e-9_per_cm_per_sr": 7800, "lines": [{"frequency_cm-1": 169, "symmetry": "E", "area_percent_of_strongest": 7, "kinetic_energy_and_motion": "P 44%, Ge 35%, Si 16%"}, {"frequency_cm-1": 203, "symmetry": "B", "area_percent_of_strongest": 17, "kinetic_energy_and_motion": "Ge 49%, P 38%"}, {"frequency_cm-1": 244, "symmetry": "E", "area_percent_of_strongest": 51, "kinetic_energy_and_motion": "P 74%"}, {"frequency_cm-1": 256, "symmetry": "B", "area_percent_of_strongest": 12, "kinetic_energy_and_motion": "P 55%, Si 31%"}, {"frequency_cm-1": 332, "symmetry": "A", "area_percent_of_strongest": 40, "kinetic_energy_and_motion": "P 100%"}, {"frequency_cm-1": 341, "symmetry": "A", "area_percent_of_strongest": 100, "kinetic_energy_and_motion": "P 100%"}, {"frequency_cm-1": 370, "symmetry": "E", "area_percent_of_strongest": 20, "kinetic_energy_and_motion": "P 63%, Ge 29%"}, {"frequency_cm-1": 391, "symmetry": "A", "area_percent_of_strongest": 17, "kinetic_energy_and_motion": "P 100%"}, {"frequency_cm-1": 396, "symmetry": "B", "area_percent_of_strongest": 46, "kinetic_energy_and_motion": "P 75%, Ge 21%"}, {"frequency_cm-1": 473, "symmetry": "E", "area_percent_of_strongest": 16, "kinetic_energy_and_motion": "Si 56%, P 32%; stretches Si–P"}, {"frequency_cm-1": 477, "symmetry": "B", "area_percent_of_strongest": 11, "kinetic_energy_and_motion": "P 51%, Si 47%; stretches Si–P"}, {"frequency_cm-1": 534, "symmetry": "E", "area_percent_of_strongest": 8, "kinetic_energy_and_motion": "Be 83%; stretches Be–P"}, {"frequency_cm-1": 579, "symmetry": "E", "area_percent_of_strongest": 62, "kinetic_energy_and_motion": "Be 77%, P 21%; stretches Be–P"}, {"frequency_cm-1": 588, "symmetry": "B", "area_percent_of_strongest": 17, "kinetic_energy_and_motion": "Be 83%; stretches Be–P"}, {"frequency_cm-1": 601, "symmetry": "B", "area_percent_of_strongest": 11, "kinetic_energy_and_motion": "Be 80%, P 19%; stretches Be–P"}], "optical_modes_by_where_symmetry_allows_them": {"Raman": "3A", "Raman and infrared": "6B + 6E"}, "mean_electronic_permittivity": 9.15}, "structure": {"cell": {"a": 5.152, "c": 10.293}, "sites": [["Be", "2a", 0, 0, 0], ["Be", "2c", 0, 0.5, 0.25], ["Ge", "2b", 0, 0, 0.5], ["Si", "2d", 0, 0.5, 0.75], ["P", "8g", 0.2306, 0.2437, 0.1274]], "relaxed_in": "r²SCAN", "starting_structure": "a calculated one from the Open Quantum Materials Database"}, "ground_state": {"method": "r²SCAN", "program": "dft", "energy_above_hull_meV_per_atom": 0, "magnetic_order": "none"}, "notes_on_the_results": {"notes": ["In the vibration at 341 cm⁻¹, with the largest move of an atom taken as 0.1 Å, the first-order changes of length include +0.02 to +0.08 Å for Be–P (2.17 to 2.18 Å long), −0.06 Å for Si–P (2.26 Å long) and −0.05 Å for Ge–P (2.32 Å long).", "For the three strongest lines, the sites with at least 15% of the kinetic energy are: P (100%) in the A line at 341 cm⁻¹; Be1 (43%), Be2 (34%) and P (21%) in the E line at 579 cm⁻¹; P (74%) in the E line at 244 cm⁻¹. An element's sites are numbered in the structure's order.", "With a least direct gap of only 1.54 eV in r²SCAN, the Raman strengths are rough, and in our test a gap of 1.2 eV gave ZnO the wrong strongest line. They grow fast as a gap narrows, so any error in the gap shows in them, and a laser of 2.33 eV that is near the real gap, or above it, gives other strengths, by resonance.", "Polar modes are given at their transverse frequencies, with only the Raman area that is scattered within about 15 cm⁻¹ of those. Their longitudinal and oblique waves scatter at other frequencies, up to 617 cm⁻¹, and are left out of the lines, the total and the shares.", "A separate calculation of its harmonic spectrum, by frozen waves, found no imaginary mode at its own wavevectors.", "The remaining notes are on the crystal's structure and ground state.", "At its size, the gap in r²SCAN is typically 20 to 40% too narrow, by our tests, and can be under half the real one."]}, "run_times": {"this_property": ["r²SCAN DFPT Γ-point phonons, permittivity and Born charges with their ground state (8 atoms, 128 k-points, 432-point k-mesh for the density and further k-points of its own for the field's response): 24 s on 16 vCPUs (AMD EPYC).", "r²SCAN DFPT Raman tensors and χ⁽²⁾ with their ground state (8 atoms, 5×5×5 k-mesh, 8×8×8 k-mesh for the density and further k-points of its own for the field's response): 1.8 min on 16 vCPUs (AMD EPYC).", "Together these used 35 vCPU-minutes."]}}